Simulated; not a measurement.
{"material": "amorphous Hf₆₃La₃₇ oxide", "family": "amorphous high-κ oxides", "design": {"base": "Hf", "second": "La", "second_percent": 37, "third": null, "third_percent": 0, "fourth": null, "fourth_percent": 0, "nitrogen": 0}, "nominal_atomic_percent": {"Hf": 22.38, "La": 13.14, "O": 64.48}, "method": "The learned potential PET-MAD-S 1.6 cooled 6 melts of about 101 atoms (starting temperature 4300 to 4500 K) at 96 to 99 K/ps, with its pressure corrected to DFT's, to 45% of their starting temperature, and then to 300 K in a few ps. r²SCAN+rVV10 then relaxed each glass's atoms and volume at 0 K. Springs kept the hot anions from pairing. So fast a quench leaves more disorder than a real glass has, and the composition may really crystallise or unmix. VASP then calculated the cells in r²SCAN+rVV10 at one k-point, without spin. A cell counts as relaxed if no force is over 0.15 eV/Å. A learned potential proposes how the ions follow a strain or a field, and directions in which it slides are pinned. That can leave one cell's modulus a fifth too high. The moduli are Voigt's averages, an upper bound. Neighbours are counted within 1.32 times the cation's usual distance to its three nearest anions, and their means are over the cations. The mean bond length averages each kind of bond's median. The formation energy is from the elements' crystals and molecules, whose runs had their own cutoff and k-meshes, with no correction. The electrons' responses are plain r²SCAN's. The spectrum is of independent electrons on a finer mesh, with the empty bands raised by HSE06's shift. Tauc's line is fitted where α is 30,000 to 200,000 per cm, and no gap is given where it ends well below the cells' lowest transitions. The index is at 633 nm, from ε∞ in a finite field, with that spectrum's dispersion.", "check_against_measurements": {"summary": "Against measurements on dense films and bulk glasses of oxides and oxynitrides, this method's mean error, and its root-mean-square error in a change, were: density 1% low and 5% (45 cases); Young's modulus 18% low and 21% (29 cases); index 1% high and 3% (34 cases); dielectric constant κ 3% low and 37% (76 cases); Tauc gap 13% low and 23% (31 cases, and 1 with no value). Over amorphous materials of all sorts, they were 1% high and 2% for 50 bond lengths, and 1% high and 13% for 53 coordination numbers. No formation energy or thermal conductivity was compared.", "properties": {"density": {"bar": "met", "least_change_taken_as_resolved": "12%"}, "Young's modulus": {"bar": "missed, with an error in a change of 21% (23% among films), against a bar of 11% and 64% for predicting no change", "least_change_taken_as_resolved": "26%"}, "refractive index": {"bar": "missed, with an error in a change of 4.1% among films, against a bar of 3.5% and 19% for predicting no change", "least_change_taken_as_resolved": "7%"}, "dielectric constant κ": {"bar": "missed, with an error in a change of 37% (45% among films), against a bar of 15% and 90% for predicting no change", "least_change_taken_as_resolved": "57%"}, "Tauc gap": {"bar": "missed, with an error in a change of 23%, against a bar of 9% and 39% for predicting no change", "least_change_taken_as_resolved": "26%"}, "mean bond length": {"bar": "missed, with an error in a change of 2.7% among films, against a bar of 2% and 22% for predicting no change", "least_change_taken_as_resolved": "4%"}, "mean coordination number": {"bar": "missed, with an error in a change of 13% (15% among films), against a bar of 10% and 69% for predicting no change", "least_change_taken_as_resolved": "17%"}}}, "known_limit": "In the comparison with measurements, five of nine films with much La or Zr had a calculated κ of 1.6 to 1.8 times the measured one, though two of LaLuO₃ had a third too little. So a rise in κ that comes from adding either may not be real.", "density_g_per_cm3": {"mean": 8.139, "standard_error": 0.067, "cells": 6}, "youngs_modulus_gpa": {"mean": 114.458, "standard_error": 4.441, "cells": 6}, "refractive_index": {"mean": 2.07, "standard_error": 0.01, "cells": 4}, "static_dielectric_constant": {"mean": 21.741, "standard_error": 0.804, "cells": 4}, "tauc_gap_ev": {"mean": 5.492, "standard_error": 0.046, "cells": 4}, "mean_coordination": {"mean": 6.488, "standard_error": 0.063, "cells": 6}, "mean_bond_length_angstrom": {"mean": 2.256, "standard_error": 0.002, "cells": 6}, "formation_energy_ev_per_atom": {"mean": -3.764, "standard_error": 0.006, "cells": 6}, "reuss_lower_bound_on_youngs_modulus_gpa": 102.076, "neighbours": {"Hf": {"O": {"number": 6.044, "median_distance_angstrom": 2.088}}, "La": {"O": {"number": 7.238, "median_distance_angstrom": 2.493}}, "O": {"Hf": {"number": 2.092, "median_distance_angstrom": 2.088}, "La": {"number": 1.485, "median_distance_angstrom": 2.493}}}, "spectrum": {"note": "Near and below the gap it includes the defect states that so fast a quench leaves.", "photon_energy_ev": [4.5, 5.0, 5.5, 6.0, 6.5, 7.0, 7.5, 8.0, 8.5], "epsilon_2": [0.0, 0.001, 0.058, 0.42, 1.552, 3.26, 4.557, 4.91, 5.105]}, "notes_on_the_results": {"remarks": ["HSE06's highest filled and lowest empty levels at Γ, which may be a defect's, lie 5.11, 5.03, 5.36, 5.13 eV apart in the cells. It puts the six levels on each side of the gap 1.12 eV further apart, on average, than r²SCAN does.", "Tauc's line is fitted to the cells' mean r²SCAN spectrum of independent electrons, raised by that much, where α is 30,000 to 200,000 cm⁻¹. α first reaches 10,000 cm⁻¹ at 5.60 eV and 100,000 cm⁻¹ at 6.25 eV.", "The cells' own indices are 2.069, 2.050, 2.062, 2.097, and those cells' mean density is 8.147 g/cm³."]}, "run_times": ["melt and quench on the learned potential PET-MAD-S 1.6 (with VASP's single points, to correct its pressure), 4 runs (96 to 104 atoms): 7,041 to 9,877 s each on 4 vCPUs (AMD EPYC).", "r²SCAN+rVV10 relaxation in VASP, 6 runs (96 to 104 atoms): 452 to 1,017 s each on 16 vCPUs (AMD EPYC, Intel Xeon).", "r²SCAN response to a field in VASP, 4 runs (96 to 104 atoms): 1,538 to 3,957 s each on 16 vCPUs (AMD EPYC, Intel Xeon).", "r²SCAN+rVV10 force constants in VASP, 4 runs (96 to 104 atoms): 1,028 to 1,432 s each on 16 vCPUs (AMD EPYC, Intel Xeon).", "r²SCAN+rVV10 elastic constants in VASP, 6 runs (96 to 104 atoms): 1,562 to 4,080 s each on 16 vCPUs (AMD EPYC, Intel Xeon).", "HSE06 levels in VASP, 4 runs (96 to 104 atoms): 361 to 638 s each on 16 vCPUs (AMD EPYC, Intel Xeon).", "r²SCAN optical spectrum in VASP, 4 runs (96 to 104 atoms): 696 to 1,396 s each on 16 vCPUs (AMD EPYC, Intel Xeon).", "melt and quench on the learned potential PET-MAD-S 1.6, 2 runs (96 to 104 atoms): 5,240 to 7,684 s each on 4 vCPUs (AMD EPYC).", "r²SCAN response to a field in VASP (again, by damped steps, as the Born charges had missed their sum rule) (96 atoms): 2,669 s on 16 vCPUs (AMD EPYC)."]}